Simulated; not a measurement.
{"material": "Pt(001) on SrF₂(110) (fluorite structure)", "family": "metal films on oxides and halides", "design": {"metal": "Pt(001)", "substrate": "SrF2(110)"}, "interface": "Pt(001) on SrF₂(110) (fluorite structure)", "metal_structure": "fcc", "model": "A clean film on a clean face, at 0 K. It is strained to a common cell with at least six of its atoms to a layer, and never to a smaller one or a multiple of that, even where the two lattices match, so it usually meets the face at many different sites. The work of adhesion is the work to part them, or twice the metal's surface energy if that is less. The contact angle follows from it by the Young–Dupré equation.", "method": "r²SCAN+rVV10 with PAW at 450 eV, in the DFT code. The learned potential PET-MAD searched for the face's reconstruction and the film's placing, and DFT relaxed the lowest that it found, with the ceramic's lower half held and the film's outer layers rigid. There is no dipole correction. Each material's crystal and surface energy, and an insulator's band edges, were calculated once beforehand, and aren't among this design's timed runs.", "check_against_measurements": {"summary": "The work of adhesion was compared with published wetting, mostly read at second hand (Harding 1970, Ogino 1973, Li 1992, Gladkikh 2015, and others). Nearly all is of liquid drops, whose works were divided by 0.78, the median ratio of the liquids' measured tensions to the calculated surface energies. On 46 pairs, changes were 0.73 J/m² off, against 0.84 for predicting none, but changes of substrate alone were no better than predicting none, and Fe, Co and Ni on silica came out about 1 J/m² too low. So the least change is supported only for a change of metal. A single contact angle, fitted to all pairs, does better, at 0.60. Pairs that reacted in the laboratory were left out, though some are allowed here, such as Ti on MgO. The angle was not scored, and the height and the barrier are unchecked. Three pairs that were found later, on Y₂O₃ and BaTiO₃, were missed by 0.4 to 0.6 J/m², and leave those figures nearly as they are. Only 16 of the listed crystals were compared, so the rest are unchecked, as are films of Sb, Bi and compounds.", "properties": {"work of adhesion": {"bar": "missed, with an error in a change of 0.73 J/m² where at most 0.45 was allowed, and 73% of signs right where 80% were needed", "least_change_taken_as_resolved": "0.8 J/m²"}}, "failed": {"a work of adhesion's change between two substrates": "an error in a change of 0.68 J/m², against a bar of 0.45 and 0.60 for predicting no change"}}, "work_of_adhesion_J_per_m2": 0.59, "work_to_part_J_per_m2": 0.59, "work_to_part_before_sides_relax_J_per_m2": 0.69, "work_to_part_by_PET_MAD_J_per_m2": 0.26, "given_back_as_sides_relax_J_per_m2": {"film": 0.04, "ceramic": 0.05}, "contact_angle_degrees": 140, "metal_surface_energy_J_per_m2": 2.5, "ceramic_surface_energy_mean_of_both_faces_J_per_m2": 0.75, "first_layer_above_highest_ceramic_atom_angstrom": 2.46, "first_layer_to_nearest_ceramic_atom": {"Pt–F": {"least_angstrom": 2.31, "mean_angstrom": 2.95, "film_atoms": 6, "film_atoms_near_the_least": 1, "near_means_within_angstrom": 0.35}, "Pt–Sr": {"least_angstrom": 3.27, "mean_angstrom": 3.43, "film_atoms": 6, "film_atoms_near_the_least": 4, "near_means_within_angstrom": 0.35}}, "in_the_top_angstrom_of_a_cell_of_the_bare_face": "2 F and 1 Sr", "area_angstrom2": 47.0, "film_principal_strains": [0.0381, -0.0213], "angle_as_laid_between_film_shortest_in_plane_bond_and_face_shortest_repeat_degrees": 0.0, "k_mesh": [5, 3, 1], "electron_barrier_with_HSE06_edges_eV": 4.88, "ceramic_HSE06_gap_on_its_mesh_eV": 9.11, "barrier_range_over_the_middle_atoms_eV": 0.18, "barrier_definition": "The bulk's HSE06 conduction edge, lined up on the electrostatic potential at the slab's middle atoms, less the slab's r²SCAN+rVV10 Fermi level. The range is the span of those atoms' line-ups. That span is between single sites of a thin, relaxed slab, and isn't the mean's error. In 173 test designs the innermost atoms alone moved the mean by at most about 0.25 eV.", "bulk_HSE06_and_r2SCAN_edges_seconds_on_16_CPUs": 8, "structure_relaxed_by_PET_MAD": {"cell_angstrom": [[0.0, 5.763, 0.0], [-8.151, 0.0, 0.0], [0.0, 0.0, 27.766]], "elements": ["F", "F", "Sr", "Sr", "F", "F", "F", "F", "Sr", "Sr", "F", "F", "F", "F", "Sr", "Sr", "F", "F", "F", "F", "Sr", "Sr", "F", "F", "F", "F", "Sr", "Sr", "F", "F", "Pt", "Pt", "Pt", "Pt", "Pt", "Pt", "Pt", "Pt", "Pt", "Pt", "Pt", "Pt", "Pt", "Pt", "Pt", "Pt", "Pt", "Pt", "Pt", "Pt", "Pt", "Pt", "Pt", "Pt"], "positions_angstrom": [[-2.037, 4.409, 5.5], [-6.113, 4.409, 5.5], [-4.076, 0.003, 5.627], [-0.001, 0.003, 5.627], [-2.037, 1.361, 5.502], [-6.112, 1.361, 5.502], [-4.076, 1.444, 7.546], [-0.001, 1.444, 7.546], [-2.04, 2.885, 7.472], [-6.116, 2.885, 7.472], [-4.076, 4.322, 7.543], [-0.001, 4.322, 7.543], [-2.038, 4.322, 9.581], [-6.113, 4.322, 9.581], [-4.075, 0.0, 9.581], [0.0, 0.0, 9.581], [-2.038, 1.441, 9.581], [-6.113, 1.441, 9.581], [-4.153, 1.43, 11.64], [-8.09, 1.431, 11.641], [-2.047, 2.869, 11.655], [-6.123, 2.899, 11.678], [-4.111, 4.315, 11.612], [-8.132, 4.316, 11.611], [-2.052, 4.35, 13.58], [-6.13, 4.356, 13.781], [-4.042, 5.736, 13.595], [-0.067, 5.737, 13.596], [-2.052, 1.351, 13.543], [-6.133, 1.409, 13.969], [-11.616, 4.268, 16.504], [-8.895, 4.27, 16.497], [-14.327, 4.577, 16.266], [-11.614, 7.162, 16.504], [-8.899, 7.162, 16.496], [-14.328, 7.531, 16.195], [-13.005, 5.71, 18.334], [-10.256, 5.693, 18.387], [-7.512, 5.709, 18.327], [-13.012, 2.821, 18.332], [-10.257, 2.814, 18.395], [-7.504, 2.819, 18.324], [-11.616, 4.227, 20.303], [-8.899, 4.227, 20.303], [-14.333, 4.227, 20.303], [-11.616, 7.109, 20.303], [-8.899, 7.109, 20.303], [-14.333, 7.109, 20.303], [-12.975, 5.668, 22.266], [-10.258, 5.668, 22.266], [-7.541, 5.668, 22.266], [-12.975, 2.786, 22.266], [-10.258, 2.786, 22.266], [-7.541, 2.786, 22.266]]}, "structure_relaxed_by_DFT": {"cell_angstrom": [[0.0, 5.763, 0.0], [-8.151, 0.0, 0.0], [0.0, 0.0, 27.766]], "elements": ["F", "F", "Sr", "Sr", "F", "F", "F", "F", "Sr", "Sr", "F", "F", "F", "F", "Sr", "Sr", "F", "F", "F", "F", "Sr", "Sr", "F", "F", "F", "F", "Sr", "Sr", "F", "F", "Pt", "Pt", "Pt", "Pt", "Pt", "Pt", "Pt", "Pt", "Pt", "Pt", "Pt", "Pt", "Pt", "Pt", "Pt", "Pt", "Pt", "Pt", "Pt", "Pt", "Pt", "Pt", "Pt", "Pt"], "positions_angstrom": [[-2.037, 4.409, 5.5], [-6.113, 4.409, 5.5], [-4.076, 0.003, 5.627], [-0.001, 0.003, 5.627], [-2.037, 1.361, 5.502], [-6.112, 1.361, 5.502], [-4.076, 1.444, 7.546], [-0.001, 1.444, 7.546], [-2.04, 2.885, 7.472], [-6.116, 2.885, 7.472], [-4.076, 4.322, 7.543], [-0.001, 4.322, 7.543], [-2.038, 4.322, 9.581], [-6.113, 4.322, 9.581], [-4.075, 0.0, 9.581], [0.0, 0.0, 9.581], [-2.038, 1.441, 9.581], [-6.113, 1.441, 9.581], [-4.138, 1.426, 11.633], [-8.093, 1.425, 11.631], [-2.039, 2.86, 11.645], [-6.115, 2.886, 11.654], [-4.09, 4.3, 11.594], [-8.139, 4.299, 11.592], [-2.04, 4.349, 13.569], [-6.118, 4.384, 13.668], [-4.04, 5.725, 13.556], [-0.042, 5.724, 13.553], [-2.039, 1.34, 13.543], [-6.124, 1.398, 13.921], [-11.608, 4.313, 16.445], [-8.899, 4.313, 16.434], [-14.327, 4.349, 16.334], [-11.603, 7.206, 16.441], [-8.905, 7.205, 16.429], [-14.328, 7.303, 16.222], [-12.993, 5.766, 18.268], [-10.251, 5.752, 18.311], [-7.514, 5.766, 18.264], [-12.991, 2.862, 18.285], [-10.25, 2.872, 18.322], [-7.515, 2.862, 18.278], [-11.611, 4.304, 20.191], [-8.894, 4.304, 20.191], [-14.328, 4.304, 20.191], [-11.611, 7.186, 20.191], [-8.894, 7.186, 20.191], [-14.328, 7.186, 20.191], [-12.97, 5.745, 22.154], [-10.253, 5.745, 22.154], [-7.536, 5.745, 22.154], [-12.97, 2.863, 22.154], [-10.253, 2.863, 22.154], [-7.536, 2.863, 22.154]]}, "notes_on_the_results": {"warnings": ["The ceramic's top, from which the height is taken, is at its highest F, and 0.27 Å above the bare face's. Of the atoms in its outer 1 Å, 1 of 4 F has risen by 0.27 Å. The rest have kept their heights within 0.1 Å."]}, "run_times": ["search of a film's placings with PET-MAD (54 atoms): 78 s on 16 vCPUs (AMD EPYC).", "r²SCAN+rVV10 relaxation of a slab, 5 runs (24 to 54 atoms): 20 to 163 s each on 16 vCPUs (AMD EPYC).", "r²SCAN+rVV10 levels of a slab (54 atoms): 52 s on 16 vCPUs (AMD EPYC)."]}